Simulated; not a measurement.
{"formula": "InSbSe", "space_group": "Cm", "property": "Bader charges", "method": {"name": "r²SCAN+rVV10, with Bader's analysis of the density", "program": "our DFT code", "known_error": "In our tests on over 100 crystals, our DFT code's and VASP's mean charges of an element differed by 0.01 e in the median, and by about 0.3 e at most, in perchlorates, where our DFT code's match a calculation with all the electrons."}, "notes": ["A Bader charge is not an oxidation state: in a salt it's usually smaller, and in an alloy it also counts how the atoms share the space.", "Our own script averages the atoms' charges, and gives any maximum of the density on a bond between two like atoms of a non-metal or metalloid to those atoms.", "The values leave out spin–orbit coupling.", "The remaining notes are on the crystal's structure and ground state.", "The gap in r²SCAN+rVV10 is typically 20 to 30% too narrow, by our tests."], "values": {"mean_charges_e": {"In": 0.84, "Sb": -0.05, "Se": -0.79}, "mean_basin_volumes_Å3": {"In": 23.6, "Sb": 41.3, "Se": 35.2}}, "structure": {"cell": {"a": 15.952, "b": 4.063, "c": 6.801, "beta": 114.14}, "sites": [["In", "2a", 0, 0, 0], ["In", "2a", 0.4903, 0, 0.4518], ["Sb", "2a", 0.1882, 0, 0.2714], ["Sb", "2a", 0.6816, 0, 0.5589], ["Se", "2a", 0.4206, 0, 0.7426], ["Se", "2a", 0.8943, 0, 0.2162]], "relaxed_in": "r²SCAN+rVV10", "starting_structure": "a calculated one from the Alexandria database"}, "ground_state": {"method": "r²SCAN+rVV10", "program": "our DFT code", "energy_above_hull_meV_per_atom": 29, "magnetic_order": "none"}, "run_times": {"this_property": ["Our DFT code, r²SCAN+rVV10 single point with Bader charges (6 atoms, 192 k-points): 30 s on 4 vCPUs (AMD EPYC)."]}}